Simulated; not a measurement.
{"formula": "Rh7Ge", "space_group": "Fm-3m", "property": "relaxed structure and formation energy", "method": {"name": "r²SCAN", "program": "dft", "known_error": "On alloys and other crystals with few anions or none in our tests, it missed measured formation enthalpies by 0.05 eV per atom and volumes by 1.5% on average. Its competing phases and elements may have used any of our builds. Put on one zero, their energies agreed within 0.13 meV per atom in nine of ten, but about one magnetic run in fifty ended in another state."}, "notes": ["A learned potential took the relaxation's first steps, and DFT finished it. No distortion of lower symmetry was looked for, except any that an order of spins or orbitals brings, so the crystal may be unstable against one.", "The hull is built from a list of measured and predicted phases of these elements, in the same method. Most of those were relaxed by a learned potential and then loosely by DFT, which in a few left the potential's cell as it was.", "In our tests the cohesive energies of 22 transition metals missed by 0.4 eV per atom on average, and a compound carries its elements' errors in proportion.", "The states at the Fermi level are averaged over about 0.1 eV.", "A label such as Rh1 counts that element's sites, in the structure's order.", "The formation energy is relative to fcc Rh and diamond Ge.", "Our list of phases has no other structure of this formula, so none was compared."], "structure": {"cell": {"a": 7.608}, "sites": [["Rh", "4a", 0, 0, 0], ["Rh", "24d", 0, 0.25, 0.25], ["Ge", "4b", 0.5, 0.5, 0.5]], "relaxed_in": "r²SCAN", "before_relaxation": {"source": "a calculated one from the Alexandria database", "space_group": "Fm-3m", "cell": {"a": 7.682}, "sites": [["Rh", "4a", 0, 0, 0], ["Rh", "24d", 0, 0.25, 0.25], ["Ge", "4b", 0.5, 0.5, 0.5]]}}, "values": {"formation_energy_eV_per_atom": -0.139, "energy_above_hull_meV_per_atom": 36, "cohesive_energy_eV_per_atom": 5.38, "band_gap_eV": 0.0, "states_at_fermi_level_per_eV_per_atom": 0.87, "unenhanced_sommerfeld_coefficient_mJ_per_K2_per_mol_of_atoms": 2.04, "density_g_per_cm3": 11.96, "volume_Å3_per_atom": 13.76, "magnetic_order": "none", "dimensions_of_bonding": 3, "is_polar": false, "nearest_neighbours_Å": {"Rh–Ge": 2.69, "Rh–Rh": 2.69}, "neighbours": {"Rh1": "12 Rh at 2.69 Å [cuboctahedron]", "Rh2": "10 Rh at 2.69 Å and 2 Ge at 2.69 Å [cuboctahedron]", "Ge": "12 Rh at 2.69 Å [cuboctahedron]"}, "lowest_mixture_of_other_formulas": [{"formula": "Rh", "share_of_atoms": 0.625}, {"formula": "Rh2Ge", "space_group": "Pnma", "share_of_atoms": 0.375, "formation_energy_eV_per_atom": -0.468, "structure_is_from": "the Materials Project"}], "energy_above_that_mixture_meV_per_atom": 36}, "notes_on_the_results": {"notes": ["The relaxed crystal is itself among the listed phases, one from Alexandria.", "No lower state came from starting with parallel or opposed spins."]}, "run_times": {"relaxation_and_ground_state": ["The learned potential PET-MAD, first guess at the structure, which DFT may not use (8 atoms): 17 s on 4 vCPUs (Intel Xeon).", "r²SCAN single point, 15 runs: from 5 s (8 atoms, 7×7×7 k-mesh, spin-polarised, light settings) to 47 s (16 atoms, 216 k-points, spin-polarised, light settings) on 4 vCPUs, summing to 3.7 min.", "r²SCAN relaxation (8 atoms, 7×7×7 k-mesh, 4 steps): 8 s on 4 vCPUs (Intel Xeon Platinum 8488C).", "r²SCAN single point with band energies (8 atoms, 432 k-points, bands at 72 k-points): 14 s on 4 vCPUs (Intel Xeon 6975P-C).", "Together these used 18 vCPU-minutes."]}}